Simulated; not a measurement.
{"formula": "MgCo2V2O8", "space_group": "C2/m", "property": "phonon spectrum", "method": {"name": "harmonic phonons by finite displacements in r²SCAN+U", "program": "The DFT code for the forces and phonopy 4.13 for the interpolation, with our own scripts for the force constants and sums", "known_error": "In our tests of r²SCAN on magnetic insulators, mostly with a U, the highest optical frequency at Γ, without any longitudinal shift, was typically 1% from the measured one and at worst 35% (17 crystals), and the entropy, which lacks the spins' part, up to 22% too low (4)."}, "notes": ["The force constants are from frozen waves at 6 distinct wavevectors, on a superlattice that is at least 11 Å across.", "The LO–TO splitting is from Born charges and ε∞ found by perturbation theory with PBEsol+U, on the crystal as relaxed in PBEsol+U, with a U of 3.32 eV on Co and 2.4 eV on V, so the longitudinal modes and the highest frequency are less sure than the rest.", "The optical frequencies at Γ are without the shift of the longitudinal modes.", "The sums over the modes are given whether or not the crystal survives to each temperature, and leave out anharmonicity, thermal expansion and the spins' part.", "An instability between the calculated wavevectors could be missed, as could a weak one to a uniform strain.", "The Debye temperature is that of a Debye spectrum with the same mean frequency, and can lie far from the usual one, which rests on the sound waves.", "The dispersion's lines are in the reciprocal axes of the conventional cell, and run from Γ up to the wave that doubles the primitive cell. A point with * is interpolated, which is least sure for the lowest branches, and can make a real mode imaginary. At ζ = 0 the longitudinal modes have their shift for that direction.", "Wavevectors q are in the reciprocal axes of the conventional cell.", "The remaining notes are on the crystal's structure and ground state.", "In our tests on oxides, the gap in r²SCAN with a U missed measured ones by 0.5 eV on average, and was about as often too wide as too narrow.", "r²SCAN+U can choose the wrong magnetic order, or give one to a crystal that really has none."], "caution": "The crystal's structure or ground state is in some doubt; see the notes after the results.", "values": {"has_imaginary_modes": false, "highest_frequency_cm-1": 909, "optical_frequencies_at_gamma_cm-1": [125, 159, 160, 171, 175, 214, 231, 232, 238, 244, 249, 250, 283, 292, 298, 323, 336, 339, 346, 354, 380, 392, 424, 432, 465, 481, 485, 487, 663, 670, 761, 791, 793, 813, 844, 850], "highest_longitudinal_frequency_at_gamma_cm-1": 906, "frequencies_at_zone_boundary_cm-1": {"q = (1, 0, 1/2)": [87, 94, 149, 150, 156, 161, 163, 191, 194, 213, 233, 255, 273, 280, 288, 295, 300, 328, 332, 348, 349, 357, 366, 391, 396, 409, 433, 447, 449, 450, 473, 696, 757, 772, 790, 797, 809, 855, 898], "q = (1/2, 1/2, 0)": [94, 104, 112, 141, 150, 170, 187, 200, 215, 222, 232, 234, 245, 272, 290, 296, 304, 307, 312, 324, 344, 355, 370, 390, 415, 418, 420, 431, 456, 472, 514, 670, 680, 776, 790, 819, 835, 845, 907], "q = (0, 0, 1/2)": [107, 109, 109, 124, 135, 186, 187, 198, 203, 214, 231, 262, 269, 271, 281, 288, 293, 306, 311, 333, 333, 360, 373, 391, 394, 419, 420, 452, 458, 465, 492, 673, 687, 786, 800, 807, 836, 849, 909], "q = (1, 0, 0)": [111, 115, 148, 154, 162, 173, 189, 198, 208, 212, 225, 264, 265, 273, 275, 299, 312, 312, 320, 330, 335, 370, 389, 400, 406, 411, 419, 425, 438, 444, 470, 665, 705, 778, 819, 825, 830, 861, 894], "q = (1/2, 1/2, 1/2)": [115, 131, 133, 145, 157, 179, 181, 200, 203, 226, 229, 235, 240, 257, 300, 309, 309, 318, 329, 334, 348, 357, 398, 400, 403, 403, 430, 431, 435, 444, 466, 672, 716, 758, 814, 831, 844, 864, 880]}, "dispersion_cm-1": {"(ζ, 0, 0)": {"ζ = 0": [0, 0, 0, 126, 159, 160, 171, 175, 214, 232, 232, 238, 249, 250, 260, 290, 292, 309, 323, 339, 344, 346, 354, 381, 392, 432, 441, 465, 485, 487, 487, 663, 694, 761, 793, 813, 829, 850, 901], "ζ = 1/2*": [69, 77, 120, 129, 165, 166, 176, 190, 205, 215, 235, 257, 257, 270, 276, 283, 292, 323, 326, 333, 334, 361, 365, 380, 394, 417, 431, 454, 462, 465, 489, 665, 700, 785, 792, 822, 827, 851, 900], "ζ = 1": [111, 115, 148, 154, 162, 173, 189, 198, 208, 212, 225, 264, 265, 273, 275, 299, 312, 312, 320, 330, 335, 370, 389, 400, 406, 411, 419, 425, 438, 444, 470, 665, 705, 778, 819, 825, 830, 861, 894]}, "(0, ζ, 0)": {"ζ = 0": [0, 0, 0, 126, 159, 161, 171, 175, 217, 231, 232, 238, 244, 249, 250, 283, 298, 312, 333, 335, 339, 346, 357, 380, 424, 432, 443, 470, 481, 485, 487, 663, 670, 761, 791, 793, 844, 850, 900], "ζ = 1/2*": [100, 107, 112, 152, 158, 167, 183, 190, 210, 216, 230, 235, 244, 277, 283, 286, 304, 315, 318, 321, 336, 361, 387, 395, 407, 419, 425, 445, 459, 474, 483, 666, 683, 772, 788, 832, 841, 844, 897], "ζ = 1": [111, 115, 148, 154, 162, 173, 189, 198, 208, 212, 225, 264, 265, 273, 275, 299, 312, 312, 320, 330, 335, 370, 389, 400, 406, 411, 419, 425, 438, 444, 470, 665, 705, 778, 819, 825, 830, 861, 894]}, "(0, 0, ζ)": {"ζ = 0": [0, 0, 0, 126, 159, 160, 171, 175, 214, 232, 233, 238, 249, 250, 265, 288, 292, 308, 323, 336, 339, 346, 354, 388, 392, 432, 432, 465, 485, 485, 487, 663, 683, 761, 793, 813, 844, 850, 901], "ζ = 1/4*": [60, 64, 117, 121, 150, 161, 179, 181, 206, 210, 248, 255, 257, 272, 275, 287, 287, 300, 312, 339, 344, 359, 368, 374, 387, 426, 429, 457, 473, 478, 490, 667, 685, 771, 796, 811, 842, 849, 905], "ζ = 1/2": [107, 109, 109, 124, 135, 186, 187, 198, 203, 214, 231, 262, 269, 271, 281, 288, 293, 306, 311, 333, 333, 360, 373, 391, 394, 419, 420, 452, 458, 465, 492, 673, 687, 786, 800, 807, 836, 849, 909]}}, "density_of_states": {"bin_width_cm-1": 50, "percent_of_modes": [0, 2, 7, 11, 9, 11, 12, 8, 11, 7, 0, 0, 0, 4, 1, 4, 7, 3, 1]}, "mean_frequency_cm-1": 393, "mean_frequency_by_element_cm-1": {"Mg": 306, "Co": 200, "V": 409, "O": 449}, "debye_temperature_of_the_mean_frequency_K": 755, "widest_gap_cm-1": 149, "branch_groups": [{"branches": 31, "range_cm-1": [0, 514], "kinetic_energy_percent": {"O": 58, "Co": 19, "V": 13}}, {"branches": 8, "range_cm-1": [663, 909], "kinetic_energy_percent": {"O": 74, "V": 25}}], "zero_point_energy_meV_per_atom": 73.2, "vibrational_free_energy_meV_per_atom": {"50 K": 73, "100 K": 72, "200 K": 65, "298 K": 50, "600 K": -28, "1000 K": -187}, "vibrational_entropy_J_per_K_mol_atoms": {"50 K": 0.7, "100 K": 3.4, "200 K": 10.7, "298 K": 17.3, "600 K": 31.9, "1000 K": 43.9}, "isochoric_heat_capacity_J_per_K_mol_atoms": {"50 K": 1.8, "100 K": 6.8, "200 K": 14.4, "298 K": 18.4, "600 K": 22.8, "1000 K": 24.1}, "isochoric_specific_heat_at_298_K_J_per_g_K": 0.641, "mean_on_site_force_constant_N_per_m": {"Mg": 151, "Co": 167, "V": 740, "O": 235}, "rms_displacement_along_one_axis_at_298_K_Å": {"Mg": 0.079, "Co": 0.076, "V": 0.063, "O": 0.08}, "rms_displacement_along_one_axis_at_0_K_Å": {"Mg": 0.052, "Co": 0.042, "V": 0.037, "O": 0.056}, "rms_displacement_by_axis_at_298_K_Å": {"Mg": {"a": 0.079, "b": 0.077, "c": 0.09}, "Co": {"a": 0.087, "b": 0.069, "c": 0.077}, "V": {"a": 0.058, "b": 0.066, "c": 0.061}, "O": {"a": 0.079, "b": 0.08, "c": 0.08}}}, "structure": {"cell": {"a": 9.871, "b": 5.962, "c": 5.778, "beta": 122.76}, "sites": [["Mg", "2a", 0, 0, 0], ["Co", "4f", 0.25, 0.25, 0.5], ["V", "4i", 0.3771, 0, 0.1237], ["O", "4i", 0.2453, 0, 0.2503], ["O", "4i", 0.2647, 0, 0.7725], ["O", "8j", 0.0044, 0.2675, 0.7639]], "relaxed_in": "r²SCAN+U (U = 2.3 eV on Co and 1 eV on V)", "starting_structure": "a calculated one from the Materials Project"}, "ground_state": {"method": "r²SCAN+U", "program": "dft", "energy_above_hull_meV_per_atom": 19, "magnetic_order": "antiferromagnetic"}, "notes_on_the_results": {"notes": ["The zone's boundary is listed only where a wave doubles the cell. The softest mode there has 60% of its kinetic energy on Co, 23% on O and 12% on V. Co moves furthest.", "The forces are those of its calculated antiferromagnetic order at 0 K.", "The remaining notes are on the crystal's structure and ground state.", "Learned potentials relaxed some other structures of this formula and put them higher, and DFT didn't calculate them, so one may still be lower."]}, "run_times": {"this_property": ["r²SCAN+U single point, 110 runs (spin-polarised): from 18 s to 88 s (both of those: 26 atoms, 64 k-points) on 16 vCPUs, summing to 88 min.", "PBEsol+U single point, 2 runs (26 atoms, 36 k-points, spin-polarised): 16 to 19 s each on 4 vCPUs (AMD EPYC).", "PBEsol+U single point (26 atoms, 140 k-points, spin-polarised): 19 s on 16 vCPUs (AMD EPYC).", "PBEsol+U search for the lowest filling of the orbitals (26 atoms, 12 k-points, spin-polarised, light settings): 2.2 min on 4 vCPUs (AMD EPYC).", "PBEsol+U relaxation (26 atoms, 36 k-points, spin-polarised, 6 steps): 14 s on 16 vCPUs (AMD EPYC).", "PBEsol+U single point with band energies, 2 runs (26 atoms, 140 k-points, spin-polarised): 27 s (bands at 37 k-points) and 28 s (bands at 98 k-points) on 16 vCPUs (AMD EPYC).", "PBEsol+U DFPT permittivity and Born charges with their ground state (26 atoms, 60 k-points, further k-points of its own for the field's response, spin-polarised): 3.8 min on 16 vCPUs (AMD EPYC).", "phonopy, phonon spectrum and thermal properties from given force constants (13 atoms): 5 s on 4 vCPUs (AMD EPYC).", "phonopy, phonon density of states from given force constants (13 atoms): 3 s on 4 vCPUs (AMD EPYC).", "phonopy, phonon dispersion from given force constants (13 atoms): 1 s on 4 vCPUs (AMD EPYC).", "Together these used 25 vCPU-hours."]}}